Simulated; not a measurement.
{"formula": "CuPd3F9", "space_group": "Cc", "property": "band gap and magnetic moments under pressure", "method": {"name": "r²SCAN, from cells of slightly less and more volume with the shape and atoms relaxed, at 0 K", "program": "dft", "known_error": "In our tests of r²SCAN on nine mostly stiff crystals without moments, the gap's dE/d ln V was on average 1.0 eV from the measured one and its dE/dP 7 meV per GPa, though a soft crystal's error per GPa can be many times that, and those tests say nothing of a magnet's slopes."}, "notes": ["The remaining notes are on the crystal's structure and ground state.", "r²SCAN can choose the wrong magnetic order, or give one to a crystal that really has none."], "caution": "Some of these results are doubtful; see the notes after them.", "values": {"gap_slope_with_pressure_meV_per_GPa": -23.5, "gap_slope_with_log_volume_eV": 0.67, "least_direct_gap_slope_with_log_volume_eV": 0.8, "log_moment_slope_with_log_volume": -0.26, "hydrostatic_bulk_modulus_GPa": 28.6}, "structure": {"cell": {"a": 10.523, "b": 7.255, "c": 10.284, "beta": 103.45}, "sites": [["Cu", "4a", 0, 0.0145, 0], ["Pd", "4a", 0.0075, 0.3347, 0.2431], ["Pd", "4a", 0.1954, 0.2542, 0.8118], ["Pd", "4a", 0.3612, 0.2916, 0.1727], ["F", "4a", 0.0541, 0.158, 0.6575], ["F", "4a", 0.0686, 0.1409, 0.3867], ["F", "4a", 0.0892, 0.4583, 0.8609], ["F", "4a", 0.1742, 0.2515, 0.1656], ["F", "4a", 0.3179, 0.0719, 0.7787], ["F", "4a", 0.3291, 0.3253, 0.9704], ["F", "4a", 0.4128, 0.3177, 0.3704], ["F", "4a", 0.4184, 0.362, 0.6221], ["F", "4a", 0.4602, 0.0058, 0.1016]], "relaxed_in": "r²SCAN", "starting_structure": "a calculated one from the Alexandria database"}, "ground_state": {"method": "r²SCAN", "program": "dft", "energy_above_hull_meV_per_atom": 136, "band_gap_eV": 0.71, "magnetic_order": "antiferromagnetic"}, "notes_on_the_results": {"notes": ["With 2% less and more volume (steps of 0.02 in ln V), and the shape and atoms relaxed, in the same magnetic order, the pressure changes by +0.59 and −0.55 GPa, which is a bulk modulus of 28.6 GPa. Each 1% of volume changes a by 0.30%, b by 0.42% and c by 0.32%, and the angles too.", "The r²SCAN gap changes by −14 meV when squeezed and by +13 meV when stretched, so dE/d ln V is 0.67 eV and dE/dP is −23.5 meV per GPa.", "The least direct gap changes by −18 meV when squeezed and by +14 meV when stretched, so its dE/d ln V is 0.80 eV and its dE/dP is −28.1 meV per GPa.", "The integral of the spin density's size, which is 0.19 μB per atom, changes by +0.56% when squeezed and by −0.48% when stretched, so d ln m/d ln V is −0.26.", "A slope of under 1 eV in the volume is within the method's error, so even its sign is unsure.", "The remaining notes are on the crystal's structure and ground state.", "Without a U, the gap in r²SCAN of a compound with moments on an open d shell can be several times too narrow."]}, "run_times": {"this_property": ["r²SCAN relaxation in a fixed cell, 9 runs (52 atoms, 54 k-points, spin-polarised): from 75 s (4 steps) to 4.8 min (7 steps) on 16 vCPUs, summing to 22 min.", "r²SCAN single point with band energies, 3 runs (52 atoms, 54 k-points, spin-polarised): from 2.7 min (bands at 25 k-points) to 3.2 min (bands at 26 k-points) on 16 vCPUs (Intel Xeon), summing to 8.8 min.", "Together these used 8.1 vCPU-hours."]}}